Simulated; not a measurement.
{"formula": "Zn4MnSe5", "space_group": "P3m1", "property": "band gap", "method": {"name": "HSE06, without phonons or spin–orbit coupling", "program": "dft", "known_error": "In our tests on eight chalcogenides of divalent manganese, HSE06 missed the measured gap by 0.3 eV on average, and was about 1 eV too narrow in the one oxide."}, "notes": ["Whether the gap is direct is judged in the zone of the magnetic cell, which is twice as large as the crystal's primitive cell and folds its bands.", "The remaining notes are on the crystal's structure and ground state.", "A non-collinear magnetic order, of which none was calculated, may be lower.", "r²SCAN can choose the wrong magnetic order, or give one to a crystal that really has none."], "caution": "The crystal's structure or ground state is in some doubt; see the notes after the results.", "values": {"band_gap_eV": 2.34, "gap_type": "direct", "least_direct_gap_eV": 2.34}, "structure": {"cell": {"a": 4.018, "c": 33.198}, "sites": [["Zn", "1a", 0, 0, 0], ["Zn", "1a", 0, 0, 0.1973], ["Zn", "1a", 0, 0, 0.3947], ["Zn", "1a", 0, 0, 0.5921], ["Zn", "1a", 0, 0, 0.7961], ["Zn", "1b", "1/3", "2/3", 0.0986], ["Zn", "1b", "1/3", "2/3", 0.296], ["Zn", "1b", "1/3", "2/3", 0.4935], ["Mn", "1b", "1/3", "2/3", 0.6936], ["Mn", "1b", "1/3", "2/3", 0.8975], ["Se", "1a", 0, 0, 0.1232], ["Se", "1a", 0, 0, 0.3206], ["Se", "1a", 0, 0, 0.518], ["Se", "1a", 0, 0, 0.7221], ["Se", "1a", 0, 0, 0.926], ["Se", "1b", "1/3", "2/3", 0.0245], ["Se", "1b", "1/3", "2/3", 0.2219], ["Se", "1b", "1/3", "2/3", 0.4193], ["Se", "1b", "1/3", "2/3", 0.6172], ["Se", "1b", "1/3", "2/3", 0.8211]], "relaxed_in": "r²SCAN", "starting_structure": "a calculated one from the Alexandria database"}, "ground_state": {"method": "r²SCAN", "program": "dft", "energy_above_hull_meV_per_atom": 9, "band_gap_eV": 1.61, "magnetic_order": "antiferromagnetic"}, "notes_on_the_results": {"notes": ["The remaining notes are on the crystal's structure and ground state.", "In its magnetic order, a distortion shifts atoms by up to 0.01 Å, which is averaged out in the structure that is given."]}, "run_times": {"this_property": ["HSE06 single point with band energies (40 atoms, 8 k-points, bands at 1 k-point, spin-polarised): 5.7 min on 32 vCPUs (AMD EPYC)."]}}